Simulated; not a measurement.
{"formula": "V4O7", "space_group": "P-1", "property": "sound speeds, the Debye temperature, and rough estimates of the thermal conductivity", "method": {"name": "Christoffel's equation for sound, starting from the crystal as relaxed in revTPSS", "program": "VASP 6.6.1", "in_general": "The elastic constants, from strained cells in the ground state's own method, give the speeds and the Debye temperature. Cahill's model gives the conductivity of a glass, and Slack's formula a rough one for the crystal, with no scattering calculated and the anharmonicity guessed from Poisson's ratio. In our test on 51 measured crystals, with r²SCAN's elastic constants, Slack's was typically off by a factor of 2.6, either way. The ground state's own program gives the stresses. Our own scripts fit the elastic constants to them, and apply the published formulas.", "caveats": ["The ground state's runs didn't search the filling of the open d or f shell, so a state of lower energy, perhaps with a gap, may have been missed."]}, "values": {"longitudinal_sound_speed_of_a_polycrystal_in_km/s": null, "shear_sound_speed_of_a_polycrystal_in_km/s": null, "Debye_mean_of_the_sound_speeds_in_km/s": null, "highest_sound_speed_in_any_direction_in_km/s": null, "lowest_sound_speed_in_any_direction_in_km/s": null, "acoustic_impedance_of_a_polycrystal_in_MRayl": null, "Debye_temperature_from_the_elastic_constants_in_K": null, "least_lattice_thermal_conductivity_at_300_K_by_Cahill's_model_in_W/(m_K)": null, "lattice_thermal_conductivity_at_300_K_by_Slack's_formula_in_W/(m_K)": null}, "structure": {"cell": {"a": 5.526, "b": 6.783, "c": 7.019, "alpha": 64.29, "beta": 70.29, "gamma": 75.03}, "sites": [["V", "2i", 0.1799, 0.1032, 0.2586], ["V", "2i", 0.1854, 0.0946, 0.7611], ["V", "2i", 0.2793, 0.6308, 0.5853], ["V", "2i", 0.2912, 0.629, 0.0813], ["O", "2i", 0.0247, 0.1723, 0.0201], ["O", "2i", 0.0854, 0.392, 0.2574], ["O", "2i", 0.1719, 0.7766, 0.2971], ["O", "2i", 0.205, 0.9467, 0.5658], ["O", "2i", 0.3541, 0.3342, 0.5914], ["O", "2i", 0.3989, 0.5328, 0.8394], ["O", "2i", 0.4725, 0.8978, 0.8605]], "relaxed_in": "revTPSS", "starting_structure": "a measured one from the Crystallography Open Database"}, "notes_on_the_results": {"notes": ["Sound, from the elastic constants by VASP's revTPSS: not settled, since a strained cell's calculation failed."]}, "run_times": {"this_calculation": ["The learned potential PET-OMat, finite-difference Hessian to precondition DFT's relaxation, 5 runs (22 atoms): 12 to 16 s each on 4 vCPUs, summing to 67 s.", "VASP, revTPSS relaxation in a fixed cell for the elastic constants (22 atoms, 504 k-points, spin-polarised, 10 steps): 5.0 h on 32 vCPUs (Intel Xeon).", "VASP, revTPSS relaxation in a fixed cell for the elastic constants, unfinished (22 atoms, 504 k-points, spin-polarised): 5.0 h on 32 vCPUs (Intel Xeon).", "Together these used 320 vCPU-hours."]}}